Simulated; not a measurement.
{"material": "amorphous Ti₀.₉Sr₀.₁O₁.₉ on GaN", "family": "amorphous insulators on GaN and silicon carbide", "design": {"channel": "GaN", "host": "Ti", "guest": "Sr", "share": 0.1, "nitrogen": 0}, "what": "one periodic stack of amorphous Ti₀.₉Sr₀.₁O₁.₉ and GaN(0001), with two interfaces", "formula": "Ga120Sr4Ti34H18N120O81", "method": "Quenched from the melt with the learned potential PET-MAD, and partly relaxed in r²SCAN with the channel's inner planes held. The barriers use this stack's line-up, HSE06 edges for the channel, and dielectric-dependent PBE0 edges for the vibrating glass. The channel is two mirrored halves, whose backs are capped with hydrogen and face each other across a gap.", "check_against_measurements": {"summary": "Barriers for holes were compared with 18 photoemission values from three groups, mostly of simple oxides on GaN. A change of insulator within one group's values was 0.63 eV off, against 1.03 eV for predicting no change, but among the metal oxides alone it was hardly better than predicting no change. Barriers for electrons failed the same check (1.6 eV off, no better than no change), and oxynitrides, the interface's own dipole and the other properties are unchecked.", "properties": {"barrier for holes": {"bar": "missed, with an error in a change of 0.63 eV, where 0.5 was allowed and predicting no change gives 1.03", "least_change_taken_as_resolved": "0.65 eV"}}, "failed": {"barrier for electrons": "an error in a change of 1.63 eV, against a bar of 0.50 and 1.60 for predicting no change"}}, "known_limit": "Against 12 measured cases on GaN and SiC, ten of this method's conduction edges were within about 0.8 eV, as often high as low. MgO's was about 3 eV too low, and that of an oxide of Al and Ti 1.5 eV too high. So a change in the barrier for electrons between insulators was no better than predicting none.", "caveats": ["By our own rule, a cell is partly crystallised if its cations' strongest Bragg peak is over half a perfect crystal's. Glassy ones have 0.15 to 0.4 of it, and some lie between.", "The hybrid's gaps of these glasses can miss those of real films by about 2 eV either way. Silica's is 9.9 eV against a measured 8.9 (Afanas'ev and Stesmans, 2000), and MgO's barriers on GaN are 2.3 eV for holes and 0.1 for electrons, against a measured 1.2 and 2.8 (Supardan and colleagues, 2019)."], "against_photoemission": "This very pair wasn't compared. In the check's TiO₂ on GaN, the insulator's conduction edge over the channel's valence edge is 0.53 eV above one group's measured value, and the barrier for holes is 0.34 eV above one group's measured value. This design may miss by another amount.", "quench_ps": 13.8, "partly_crystallised": false, "strongest_bragg_peak_of_the_cations": 0.28, "barriers_ev": {"electrons": 0.58, "holes": 0.893}, "r2scan_gap_at_one_k_point_ev": 2.169, "largest_force_left_ev_angstrom": 0.165, "structure_from_learned_potential": {"lattice_angstrom": [[9.567, 5.524, 0.0], [-9.567, 5.524, 0.0], [0.0, 0.0, 45.689]], "sites_fractional": [["Ga", 0.9991, 0.5002, 0.6137], ["Ga", 0.1626, 0.8305, 0.6127], ["Ga", 0.997, 0.9975, 0.6144], ["Ga", 0.161, 0.3303, 0.6134], ["Ga", 0.337, 0.6735, 0.6156], ["Ga", 0.3268, 0.1667, 0.6156], ["Ga", 0.5037, 0.5043, 0.6179], ["Ga", 0.6688, 0.8339, 0.6126], ["Ga", 0.4978, 0.0003, 0.6119], ["Ga", 0.6654, 0.3297, 0.6132], ["Ga", 0.8326, 0.6643, 0.6132], ["Ga", 0.8311, 0.1656, 0.6124], ["N", 0.1667, 0.6653, 0.6002], ["N", 0.3289, 0.0012, 0.6001], ["N", 0.1626, 0.1652, 0.5997], ["N", 0.3335, 0.5011, 0.6029], ["N", 0.5031, 0.8353, 0.5991], ["N", 0.4963, 0.3335, 0.6023], ["N", 0.6648, 0.6629, 0.5997], ["N", 0.8352, 0.0022, 0.5993], ["N", 0.6652, 0.1646, 0.5983], ["N", 0.8322, 0.4978, 0.5999], ["N", 0.9975, 0.8316, 0.599], ["N", 0.9979, 0.3347, 0.5994], ["Ga", 0.167, 0.6663, 0.5574], ["Ga", 0.3325, 0.0007, 0.5573], ["Ga", 0.166, 0.166, 0.5573], ["Ga", 0.3342, 0.5007, 0.5587], ["Ga", 0.5006, 0.8334, 0.557], ["Ga", 0.499, 0.3337, 0.5584], ["Ga", 0.666, 0.6654, 0.5574], ["Ga", 0.834, 0.0004, 0.557], ["Ga", 0.6667, 0.1664, 0.5565], ["Ga", 0.8334, 0.4999, 0.5572], ["Ga", 0.9995, 0.8333, 0.5569], ["Ga", 0.9998, 0.3336, 0.557], ["N", 0.0, 0.5, 0.5433], ["N", 0.1667, 0.8333, 0.5433], ["N", 0.0, 0.0, 0.5433], ["N", 0.1667, 0.3333, 0.5433], ["N", 0.3333, 0.6667, 0.5433], ["N", 0.3333, 0.1667, 0.5433], ["N", 0.5, 0.5, 0.5433], ["N", 0.6667, 0.8333, 0.5433], ["N", 0.5, 0.0, 0.5433], ["N", 0.6667, 0.3333, 0.5433], ["N", 0.8333, 0.6667, 0.5433], ["N", 0.8333, 0.1667, 0.5433], ["Ga", 0.0, 0.5, 0.5004], ["Ga", 0.1667, 0.8333, 0.5004], ["Ga", 0.0, 0.0, 0.5004], ["Ga", 0.1667, 0.3333, 0.5004], ["Ga", 0.3333, 0.6667, 0.5004], ["Ga", 0.3333, 0.1667, 0.5004], ["Ga", 0.5, 0.5, 0.5004], ["Ga", 0.6667, 0.8333, 0.5004], ["Ga", 0.5, 0.0, 0.5004], ["Ga", 0.6667, 0.3333, 0.5004], ["Ga", 0.8333, 0.6667, 0.5004], ["Ga", 0.8333, 0.1667, 0.5004], ["N", 0.1667, 0.6667, 0.4864], ["N", 0.3333, 1.0, 0.4864], ["N", 0.1667, 0.1667, 0.4864], ["N", 0.3333, 0.5, 0.4864], ["N", 0.5, 0.8333, 0.4864], ["N", 0.5, 0.3333, 0.4864], ["N", 0.6667, 0.6667, 0.4864], ["N", 0.8333, 1.0, 0.4864], ["N", 0.6667, 0.1667, 0.4864], ["N", 0.8333, 0.5, 0.4864], ["N", 0.0, 0.8333, 0.4864], ["N", 1.0, 0.3333, 0.4864], ["Ga", 0.1667, 0.6667, 0.4436], ["Ga", 0.3333, 1.0, 0.4436], ["Ga", 0.1667, 0.1667, 0.4436], ["Ga", 0.3333, 0.5, 0.4436], ["Ga", 0.5, 0.8333, 0.4436], ["Ga", 0.5, 0.3333, 0.4436], ["Ga", 0.6667, 0.6667, 0.4436], ["Ga", 0.8333, 1.0, 0.4436], ["Ga", 0.6667, 0.1667, 0.4436], ["Ga", 0.8333, 0.5, 0.4436], ["Ga", 0.0, 0.8333, 0.4436], ["Ga", 1.0, 0.3333, 0.4436], ["N", 0.0, 0.5, 0.4296], ["N", 0.1667, 0.8333, 0.4296], ["N", 0.0, 0.0, 0.4296], ["N", 0.1667, 0.3333, 0.4296], ["N", 0.3333, 0.6667, 0.4296], ["N", 0.3333, 0.1667, 0.4296], ["N", 0.5, 0.5, 0.4296], ["N", 0.6667, 0.8333, 0.4296], ["N", 0.5, 0.0, 0.4296], ["N", 0.6667, 0.3333, 0.4296], ["N", 0.8333, 0.6667, 0.4296], ["N", 0.8333, 0.1667, 0.4296], ["Ga", 0.0, 0.5, 0.3867], ["Ga", 0.1667, 0.8333, 0.3867], ["Ga", 0.0, 0.0, 0.3867], ["Ga", 0.1667, 0.3333, 0.3867], ["Ga", 0.3333, 0.6667, 0.3867], ["Ga", 0.3333, 0.1667, 0.3867], ["Ga", 0.5, 0.5, 0.3867], ["Ga", 0.6667, 0.8333, 0.3867], ["Ga", 0.5, 0.0, 0.3867], ["Ga", 0.6667, 0.3333, 0.3867], ["Ga", 0.8333, 0.6667, 0.3867], ["Ga", 0.8333, 0.1667, 0.3867], ["N", 0.1667, 0.6667, 0.3727], ["N", 0.3333, 1.0, 0.3727], ["N", 0.1667, 0.1667, 0.3727], ["N", 0.3333, 0.5, 0.3727], ["N", 0.5, 0.8333, 0.3727], ["N", 0.5, 0.3333, 0.3727], ["N", 0.6667, 0.6667, 0.3727], ["N", 0.8333, 1.0, 0.3727], ["N", 0.6667, 0.1667, 0.3727], ["N", 0.8333, 0.5, 0.3727], ["N", 0.0, 0.8333, 0.3727], ["N", 1.0, 0.3333, 0.3727], ["H", 0.3333, 1.0, 0.3504], ["H", 0.1667, 0.1667, 0.3504], ["H", 0.3333, 0.5, 0.3504], ["H", 0.5, 0.8333, 0.3504], ["H", 0.6667, 0.6667, 0.3504], ["H", 0.6667, 0.1667, 0.3504], ["H", 0.8333, 0.5, 0.3504], ["H", 0.0, 0.8333, 0.3504], ["H", 1.0, 0.3333, 0.3504], ["Ga", 0.9953, 0.4998, 0.9988], ["Ga", 0.1644, 0.8338, 0.0036], ["Ga", 0.0037, 0.0073, 0.9998], ["Ga", 0.1621, 0.3353, 0.9981], ["Ga", 0.3253, 0.6652, 0.9987], ["Ga", 0.336, 0.1727, 0.9998], ["Ga", 0.5005, 0.5047, 0.001], ["Ga", 0.6661, 0.8365, 0.9994], ["Ga", 0.4913, 0.9943, 0.9994], ["Ga", 0.667, 0.3365, 0.0012], ["Ga", 0.8359, 0.6742, 0.9992], ["Ga", 0.8285, 0.1681, 0.9987], ["N", 0.1604, 0.6636, 0.0148], ["N", 0.3327, 0.0041, 0.0143], ["N", 0.169, 0.1734, 0.0134], ["N", 0.3294, 0.5009, 0.0127], ["N", 0.4946, 0.8295, 0.0136], ["N", 0.5018, 0.3378, 0.0151], ["N", 0.6688, 0.6725, 0.0136], ["N", 0.8353, 0.0049, 0.013], ["N", 0.6598, 0.1638, 0.0134], ["N", 0.8333, 0.5058, 0.0136], ["N", 0.0001, 0.8402, 0.015], ["N", 0.995, 0.3328, 0.0134], ["Ga", 0.1659, 0.6653, 0.0571], ["Ga", 0.3343, 0.0014, 0.057], ["Ga", 0.1672, 0.1679, 0.0564], ["Ga", 0.3324, 0.5, 0.0561], ["Ga", 0.4991, 0.8324, 0.0564], ["Ga", 0.5003, 0.3338, 0.0571], ["Ga", 0.6675, 0.6678, 0.0565], ["Ga", 0.8339, 0.0009, 0.0562], ["Ga", 0.6658, 0.1659, 0.0565], ["Ga", 0.8341, 0.5014, 0.0565], ["Ga", 0.9995, 0.8343, 0.0572], ["Ga", 0.9994, 0.3331, 0.0562], ["N", 0.0, 0.5, 0.0709], ["N", 0.1667, 0.8333, 0.0709], ["N", 0.0, 0.0, 0.0709], ["N", 0.1667, 0.3333, 0.0709], ["N", 0.3333, 0.6667, 0.0709], ["N", 0.3333, 0.1667, 0.0709], ["N", 0.5, 0.5, 0.0709], ["N", 0.6667, 0.8333, 0.0709], ["N", 0.5, 0.0, 0.0709], ["N", 0.6667, 0.3333, 0.0709], ["N", 0.8333, 0.6667, 0.0709], ["N", 0.8333, 0.1667, 0.0709], ["Ga", 0.0, 0.5, 0.1137], ["Ga", 0.1667, 0.8333, 0.1137], ["Ga", 0.0, 0.0, 0.1137], ["Ga", 0.1667, 0.3333, 0.1137], ["Ga", 0.3333, 0.6667, 0.1137], ["Ga", 0.3333, 0.1667, 0.1137], ["Ga", 0.5, 0.5, 0.1137], ["Ga", 0.6667, 0.8333, 0.1137], ["Ga", 0.5, 0.0, 0.1137], ["Ga", 0.6667, 0.3333, 0.1137], ["Ga", 0.8333, 0.6667, 0.1137], ["Ga", 0.8333, 0.1667, 0.1137], ["N", 0.1667, 0.6667, 0.1277], ["N", 0.3333, 1.0, 0.1277], ["N", 0.1667, 0.1667, 0.1277], ["N", 0.3333, 0.5, 0.1277], ["N", 0.5, 0.8333, 0.1277], ["N", 0.5, 0.3333, 0.1277], ["N", 0.6667, 0.6667, 0.1277], ["N", 0.8333, 1.0, 0.1277], ["N", 0.6667, 0.1667, 0.1277], ["N", 0.8333, 0.5, 0.1277], ["N", 0.0, 0.8333, 0.1277], ["N", 1.0, 0.3333, 0.1277], ["Ga", 0.1667, 0.6667, 0.1705], ["Ga", 0.3333, 1.0, 0.1705], ["Ga", 0.1667, 0.1667, 0.1705], ["Ga", 0.3333, 0.5, 0.1705], ["Ga", 0.5, 0.8333, 0.1705], ["Ga", 0.5, 0.3333, 0.1705], ["Ga", 0.6667, 0.6667, 0.1705], ["Ga", 0.8333, 1.0, 0.1705], ["Ga", 0.6667, 0.1667, 0.1705], ["Ga", 0.8333, 0.5, 0.1705], ["Ga", 0.0, 0.8333, 0.1705], ["Ga", 1.0, 0.3333, 0.1705], ["N", 0.0, 0.5, 0.1845], ["N", 0.1667, 0.8333, 0.1845], ["N", 0.0, 0.0, 0.1845], ["N", 0.1667, 0.3333, 0.1845], ["N", 0.3333, 0.6667, 0.1845], ["N", 0.3333, 0.1667, 0.1845], ["N", 0.5, 0.5, 0.1845], ["N", 0.6667, 0.8333, 0.1845], ["N", 0.5, 0.0, 0.1845], ["N", 0.6667, 0.3333, 0.1845], ["N", 0.8333, 0.6667, 0.1845], ["N", 0.8333, 0.1667, 0.1845], ["Ga", 0.0, 0.5, 0.2274], ["Ga", 0.1667, 0.8333, 0.2274], ["Ga", 0.0, 0.0, 0.2274], ["Ga", 0.1667, 0.3333, 0.2274], ["Ga", 0.3333, 0.6667, 0.2274], ["Ga", 0.3333, 0.1667, 0.2274], ["Ga", 0.5, 0.5, 0.2274], ["Ga", 0.6667, 0.8333, 0.2274], ["Ga", 0.5, 0.0, 0.2274], ["Ga", 0.6667, 0.3333, 0.2274], ["Ga", 0.8333, 0.6667, 0.2274], ["Ga", 0.8333, 0.1667, 0.2274], ["N", 0.1667, 0.6667, 0.2414], ["N", 0.3333, 1.0, 0.2414], ["N", 0.1667, 0.1667, 0.2414], ["N", 0.3333, 0.5, 0.2414], ["N", 0.5, 0.8333, 0.2414], ["N", 0.5, 0.3333, 0.2414], ["N", 0.6667, 0.6667, 0.2414], ["N", 0.8333, 1.0, 0.2414], ["N", 0.6667, 0.1667, 0.2414], ["N", 0.8333, 0.5, 0.2414], ["N", 0.0, 0.8333, 0.2414], ["N", 1.0, 0.3333, 0.2414], ["H", 0.3333, 1.0, 0.2637], ["H", 0.1667, 0.1667, 0.2637], ["H", 0.3333, 0.5, 0.2637], ["H", 0.5, 0.8333, 0.2637], ["H", 0.6667, 0.6667, 0.2637], ["H", 0.6667, 0.1667, 0.2637], ["H", 0.8333, 0.5, 0.2637], ["H", 0.0, 0.8333, 0.2637], ["H", 1.0, 0.3333, 0.2637], ["O", 0.9052, 0.5374, 0.7077], ["Ti", 0.0344, 0.6589, 0.6843], ["O", 0.8915, 0.4609, 0.8492], ["O", 0.1117, 0.9718, 0.8189], ["O", 0.1823, 0.6016, 0.7537], ["O", 0.6933, 0.7321, 0.8801], ["O", 0.4581, 0.1332, 0.8715], ["O", 0.1157, 0.2972, 0.653], ["O", 0.4645, 0.7554, 0.7794], ["O", 0.8252, 0.2764, 0.7003], ["O", 0.8822, 0.2512, 0.8043], ["O", 0.172, 0.8704, 0.9137], ["O", 0.9046, 0.7267, 0.7567], ["Ti", 0.1053, 0.1912, 0.9268], ["O", 0.7323, 0.1454, 0.8597], ["Ti", 0.3655, 0.2262, 0.8835], ["O", 0.63, 0.016, 0.7856], ["O", 0.3701, 0.3602, 0.7025], ["Ti", 0.2444, 0.5393, 0.7232], ["O", 0.7436, 0.7559, 0.8009], ["O", 0.9465, 0.1087, 0.9085], ["Ti", 0.5186, 0.3603, 0.9449], ["O", 0.948, 0.8747, 0.9046], ["O", 0.674, 0.8764, 0.9603], ["Ti", 0.2103, 0.2589, 0.6844], ["Ti", 0.2478, 0.0692, 0.7957], ["Ti", 0.1651, 0.9773, 0.6759], ["O", 0.1686, 0.97, 0.7594], ["O", 0.8494, 0.6644, 0.6537], ["O", 0.3714, 0.2083, 0.9603], ["O", 0.5275, 0.5257, 0.6586], ["Ti", 0.8006, 0.5182, 0.874], ["Ti", 0.7297, 0.6262, 0.7742], ["O", 0.1213, 0.372, 0.7032], ["Sr", 0.0392, 0.7161, 0.8071], ["O", 0.6776, 0.3539, 0.9603], ["O", 0.8972, 0.9676, 0.7479], ["Ti", 0.8306, 0.801, 0.6719], ["O", 0.647, 0.505, 0.8471], ["Ti", 0.7309, 0.3835, 0.7207], ["O", 0.4699, 0.8974, 0.8468], ["Ti", 0.5963, 0.3984, 0.814], ["O", 0.1866, 0.1974, 0.7797], ["Ti", 0.4451, 0.8913, 0.806], ["O", 0.8428, 0.9378, 0.8496], ["O", 0.7766, 0.5238, 0.7957], ["Ti", 0.5654, 0.0568, 0.8808], ["Ti", 0.0486, 0.7973, 0.8828], ["O", 0.9466, 0.6333, 0.8987], ["Ti", 0.3856, 0.8642, 0.6797], ["O", 0.6692, 0.9447, 0.9023], ["Ti", 0.0264, 0.8642, 0.9421], ["O", 0.0035, 0.4943, 0.6555], ["O", 0.5193, 0.505, 0.9612], ["Ti", 0.8827, 0.2928, 0.8445], ["O", 0.4147, 0.8865, 0.9025], ["O", 0.1968, 0.6791, 0.6985], ["O", 0.2036, 0.6473, 0.9091], ["O", 0.0076, 0.8232, 0.6991], ["Sr", 0.9384, 0.0511, 0.8015], ["O", 0.1925, 0.3799, 0.9049], ["O", 0.2737, 0.6518, 0.9591], ["O", 0.3083, 0.4686, 0.7556], ["Ti", 0.2927, 0.6087, 0.7849], ["Ti", 0.8006, 0.3234, 0.9323], ["O", 0.2622, 0.7238, 0.8085], ["Ti", 0.2262, 0.409, 0.8649], ["O", 0.7152, 0.2987, 0.7557], ["O", 0.4771, 0.3656, 0.9065], ["O", 0.4941, 0.0209, 0.6518], ["O", 0.8821, 0.7273, 0.9603], ["O", 0.9555, 0.3717, 0.9102], ["Ti", 0.8188, 0.9296, 0.8895], ["O", 0.3176, 0.3154, 0.856], ["O", 0.7062, 0.7282, 0.704], ["Ti", 0.5396, 0.5524, 0.6974], ["O", 0.7878, 0.1642, 0.9583], ["Ti", 0.2876, 0.8076, 0.9366], ["O", 0.2728, 0.1575, 0.6557], ["O", 0.9031, 0.7203, 0.8503], ["O", 0.716, 0.8326, 0.6506], ["O", 0.5465, 0.9517, 0.6995], ["Ti", 0.6493, 0.1612, 0.6753], ["Sr", 0.6336, 0.8683, 0.7381], ["O", 0.3171, 0.5995, 0.8622], ["O", 0.1409, 0.0981, 0.7054], ["O", 0.1335, 0.3311, 0.9574], ["Ti", 0.004, 0.898, 0.7388], ["O", 0.0454, 0.0284, 0.9584], ["Ti", 0.3135, 0.7553, 0.8721], ["O", 0.1685, 0.8365, 0.9633], ["Ti", 0.9694, 0.3301, 0.6747], ["O", 0.3036, 0.9739, 0.6964], ["O", 0.6417, 0.1507, 0.9158], ["O", 0.4069, 0.2575, 0.8049], ["Ti", 0.7508, 0.7377, 0.844], ["O", 0.9746, 0.4673, 0.9584], ["O", 0.4274, 0.6298, 0.7101], ["O", 0.3717, 0.7368, 0.6531], ["Ti", 0.6429, 0.9954, 0.94], ["O", 0.73, 0.399, 0.9031], ["O", 0.1556, 0.8232, 0.6534], ["Ti", 0.1181, 0.4782, 0.9319], ["O", 0.3764, 0.9988, 0.7943], ["O", 0.1736, 0.7791, 0.8578], ["Sr", 0.3754, 0.1656, 0.7312], ["O", 0.5795, 0.2285, 0.7036], ["O", 0.4654, 0.948, 0.9584], ["Ti", 0.3298, 0.3731, 0.7874], ["O", 0.2755, 0.4643, 0.8115], ["O", 0.6437, 0.2619, 0.8172], ["O", 0.6713, 0.2994, 0.652], ["O", 0.0472, 0.3024, 0.8514], ["O", 0.5384, 0.4895, 0.7837], ["O", 0.2075, 0.1354, 0.9051], ["Ti", 0.7121, 0.2032, 0.7885], ["O", 0.9949, 0.9634, 0.6543], ["O", 0.8288, 0.1762, 0.6531], ["O", 0.6347, 0.4793, 0.7251]]}, "structure_after_r2scan": {"lattice_angstrom": [[9.567, 5.524, 0.0], [-9.567, 5.524, 0.0], [0.0, 0.0, 45.689]], "sites_fractional": [["Ga", 0.0009, 0.5007, 0.6139], ["Ga", 0.163, 0.8299, 0.6135], ["Ga", 0.9979, 0.9966, 0.6147], ["Ga", 0.162, 0.3299, 0.6129], ["Ga", 0.3375, 0.6736, 0.6162], ["Ga", 0.3282, 0.1664, 0.615], ["Ga", 0.4995, 0.5039, 0.6154], ["Ga", 0.6697, 0.8333, 0.6138], ["Ga", 0.5006, 0.0001, 0.6139], ["Ga", 0.6665, 0.3322, 0.6125], ["Ga", 0.8331, 0.6643, 0.6129], ["Ga", 0.8323, 0.1663, 0.6119], ["N", 0.1676, 0.6661, 0.6004], ["N", 0.3318, 0.0004, 0.6012], ["N", 0.1631, 0.164, 0.5996], ["N", 0.3309, 0.5015, 0.6016], ["N", 0.5048, 0.836, 0.6], ["N", 0.4968, 0.3338, 0.6016], ["N", 0.6658, 0.664, 0.5997], ["N", 0.8356, 0.0013, 0.5998], ["N", 0.665, 0.1652, 0.5987], ["N", 0.8344, 0.4988, 0.5998], ["N", 0.9987, 0.8317, 0.5992], ["N", 0.9989, 0.3351, 0.5993], ["Ga", 0.1672, 0.6665, 0.5576], ["Ga", 0.3333, 0.0003, 0.5578], ["Ga", 0.1658, 0.1657, 0.5572], ["Ga", 0.3333, 0.501, 0.5581], ["Ga", 0.5008, 0.8337, 0.5575], ["Ga", 0.499, 0.3336, 0.5579], ["Ga", 0.6664, 0.6662, 0.5573], ["Ga", 0.8339, 0.9999, 0.5572], ["Ga", 0.6662, 0.166, 0.5567], ["Ga", 0.834, 0.5002, 0.5571], ["Ga", 0.9999, 0.8335, 0.5571], ["Ga", 1.0, 0.334, 0.5569], ["N", 0.0, 0.5, 0.5433], ["N", 0.1667, 0.8333, 0.5433], ["N", 0.0, 0.0, 0.5433], ["N", 0.1667, 0.3333, 0.5433], ["N", 0.3333, 0.6667, 0.5433], ["N", 0.3333, 0.1667, 0.5433], ["N", 0.5, 0.5, 0.5433], ["N", 0.6667, 0.8333, 0.5433], ["N", 0.5, 0.0, 0.5433], ["N", 0.6667, 0.3333, 0.5433], ["N", 0.8333, 0.6667, 0.5433], ["N", 0.8333, 0.1667, 0.5433], ["Ga", 0.0, 0.5, 0.5004], ["Ga", 0.1667, 0.8333, 0.5004], ["Ga", 0.0, 0.0, 0.5004], ["Ga", 0.1667, 0.3333, 0.5004], ["Ga", 0.3333, 0.6667, 0.5004], ["Ga", 0.3333, 0.1667, 0.5004], ["Ga", 0.5, 0.5, 0.5004], ["Ga", 0.6667, 0.8333, 0.5004], ["Ga", 0.5, 0.0, 0.5004], ["Ga", 0.6667, 0.3333, 0.5004], ["Ga", 0.8333, 0.6667, 0.5004], ["Ga", 0.8333, 0.1667, 0.5004], ["N", 0.1667, 0.6667, 0.4864], ["N", 0.3333, 1.0, 0.4864], ["N", 0.1667, 0.1667, 0.4864], ["N", 0.3333, 0.5, 0.4864], ["N", 0.5, 0.8333, 0.4864], ["N", 0.5, 0.3333, 0.4864], ["N", 0.6667, 0.6667, 0.4864], ["N", 0.8333, 1.0, 0.4864], ["N", 0.6667, 0.1667, 0.4864], ["N", 0.8333, 0.5, 0.4864], ["N", 0.0, 0.8333, 0.4864], ["N", 1.0, 0.3333, 0.4864], ["Ga", 0.1667, 0.6667, 0.4436], ["Ga", 0.3333, 1.0, 0.4436], ["Ga", 0.1667, 0.1667, 0.4436], ["Ga", 0.3333, 0.5, 0.4436], ["Ga", 0.5, 0.8333, 0.4436], ["Ga", 0.5, 0.3333, 0.4436], ["Ga", 0.6667, 0.6667, 0.4436], ["Ga", 0.8333, 1.0, 0.4436], ["Ga", 0.6667, 0.1667, 0.4436], ["Ga", 0.8333, 0.5, 0.4436], ["Ga", 0.0, 0.8333, 0.4436], ["Ga", 1.0, 0.3333, 0.4436], ["N", 0.0, 0.5, 0.4296], ["N", 0.1667, 0.8333, 0.4296], ["N", 0.0, 0.0, 0.4296], ["N", 0.1667, 0.3333, 0.4296], ["N", 0.3333, 0.6667, 0.4296], ["N", 0.3333, 0.1667, 0.4296], ["N", 0.5, 0.5, 0.4296], ["N", 0.6667, 0.8333, 0.4296], ["N", 0.5, 0.0, 0.4296], ["N", 0.6667, 0.3333, 0.4296], ["N", 0.8333, 0.6667, 0.4296], ["N", 0.8333, 0.1667, 0.4296], ["Ga", 0.0, 0.5, 0.3867], ["Ga", 0.1667, 0.8333, 0.3867], ["Ga", 0.0, 0.0, 0.3867], ["Ga", 0.1667, 0.3333, 0.3867], ["Ga", 0.3333, 0.6667, 0.3867], ["Ga", 0.3333, 0.1667, 0.3867], ["Ga", 0.5, 0.5, 0.3867], ["Ga", 0.6667, 0.8333, 0.3867], ["Ga", 0.5, 0.0, 0.3867], ["Ga", 0.6667, 0.3333, 0.3867], ["Ga", 0.8333, 0.6667, 0.3867], ["Ga", 0.8333, 0.1667, 0.3867], ["N", 0.1667, 0.6667, 0.3727], ["N", 0.3333, 1.0, 0.3727], ["N", 0.1667, 0.1667, 0.3727], ["N", 0.3333, 0.5, 0.3727], ["N", 0.5, 0.8333, 0.3727], ["N", 0.5, 0.3333, 0.3727], ["N", 0.6667, 0.6667, 0.3727], ["N", 0.8333, 1.0, 0.3727], ["N", 0.6667, 0.1667, 0.3727], ["N", 0.8333, 0.5, 0.3727], ["N", 0.0, 0.8333, 0.3727], ["N", 1.0, 0.3333, 0.3727], ["H", 0.3333, 1.0, 0.3504], ["H", 0.1667, 0.1667, 0.3504], ["H", 0.3333, 0.5, 0.3504], ["H", 0.5, 0.8333, 0.3504], ["H", 0.6667, 0.6667, 0.3504], ["H", 0.6667, 0.1667, 0.3504], ["H", 0.8333, 0.5, 0.3504], ["H", 0.0, 0.8333, 0.3504], ["H", 1.0, 0.3333, 0.3504], ["Ga", 0.997, 0.4971, 0.9989], ["Ga", 0.1667, 0.8325, 0.0039], ["Ga", 0.0054, 0.0046, 1.0], ["Ga", 0.1624, 0.3314, 0.9978], ["Ga", 0.3281, 0.6637, 0.9993], ["Ga", 0.3399, 0.1712, 0.9993], ["Ga", 0.5038, 0.5012, 0.0001], ["Ga", 0.6683, 0.8339, 0.0005], ["Ga", 0.4935, 0.992, 0.9995], ["Ga", 0.6677, 0.3331, 0.0022], ["Ga", 0.8377, 0.6711, 0.9996], ["Ga", 0.8296, 0.1653, 0.9996], ["N", 0.1622, 0.6619, 0.0149], ["N", 0.3354, 0.0028, 0.0143], ["N", 0.1719, 0.1713, 0.0131], ["N", 0.332, 0.4977, 0.0122], ["N", 0.497, 0.828, 0.0141], ["N", 0.503, 0.3358, 0.0154], ["N", 0.6702, 0.6691, 0.0138], ["N", 0.8375, 0.003, 0.0135], ["N", 0.6612, 0.1608, 0.014], ["N", 0.8352, 0.5031, 0.0139], ["N", 0.0018, 0.8382, 0.0152], ["N", 0.997, 0.3307, 0.0136], ["Ga", 0.1658, 0.665, 0.0571], ["Ga", 0.3348, 0.0016, 0.0569], ["Ga", 0.1678, 0.1678, 0.0561], ["Ga", 0.3328, 0.4994, 0.0558], ["Ga", 0.4993, 0.8324, 0.0566], ["Ga", 0.5001, 0.3336, 0.0572], ["Ga", 0.6674, 0.667, 0.0565], ["Ga", 0.8343, 0.0008, 0.0565], ["Ga", 0.6657, 0.1653, 0.0567], ["Ga", 0.8344, 0.5012, 0.0566], ["Ga", 0.9996, 0.8341, 0.0573], ["Ga", 0.9998, 0.333, 0.0563], ["N", 0.0, 0.5, 0.0709], ["N", 0.1667, 0.8333, 0.0709], ["N", 0.0, 0.0, 0.0709], ["N", 0.1667, 0.3333, 0.0709], ["N", 0.3333, 0.6667, 0.0709], ["N", 0.3333, 0.1667, 0.0709], ["N", 0.5, 0.5, 0.0709], ["N", 0.6667, 0.8333, 0.0709], ["N", 0.5, 0.0, 0.0709], ["N", 0.6667, 0.3333, 0.0709], ["N", 0.8333, 0.6667, 0.0709], ["N", 0.8333, 0.1667, 0.0709], ["Ga", 0.0, 0.5, 0.1137], ["Ga", 0.1667, 0.8333, 0.1137], ["Ga", 0.0, 0.0, 0.1137], ["Ga", 0.1667, 0.3333, 0.1137], ["Ga", 0.3333, 0.6667, 0.1137], ["Ga", 0.3333, 0.1667, 0.1137], ["Ga", 0.5, 0.5, 0.1137], ["Ga", 0.6667, 0.8333, 0.1137], ["Ga", 0.5, 0.0, 0.1137], ["Ga", 0.6667, 0.3333, 0.1137], ["Ga", 0.8333, 0.6667, 0.1137], ["Ga", 0.8333, 0.1667, 0.1137], ["N", 0.1667, 0.6667, 0.1277], ["N", 0.3333, 1.0, 0.1277], ["N", 0.1667, 0.1667, 0.1277], ["N", 0.3333, 0.5, 0.1277], ["N", 0.5, 0.8333, 0.1277], ["N", 0.5, 0.3333, 0.1277], ["N", 0.6667, 0.6667, 0.1277], ["N", 0.8333, 1.0, 0.1277], ["N", 0.6667, 0.1667, 0.1277], ["N", 0.8333, 0.5, 0.1277], ["N", 0.0, 0.8333, 0.1277], ["N", 1.0, 0.3333, 0.1277], ["Ga", 0.1667, 0.6667, 0.1705], ["Ga", 0.3333, 1.0, 0.1705], ["Ga", 0.1667, 0.1667, 0.1705], ["Ga", 0.3333, 0.5, 0.1705], ["Ga", 0.5, 0.8333, 0.1705], ["Ga", 0.5, 0.3333, 0.1705], ["Ga", 0.6667, 0.6667, 0.1705], ["Ga", 0.8333, 1.0, 0.1705], ["Ga", 0.6667, 0.1667, 0.1705], ["Ga", 0.8333, 0.5, 0.1705], ["Ga", 0.0, 0.8333, 0.1705], ["Ga", 1.0, 0.3333, 0.1705], ["N", 0.0, 0.5, 0.1845], ["N", 0.1667, 0.8333, 0.1845], ["N", 0.0, 0.0, 0.1845], ["N", 0.1667, 0.3333, 0.1845], ["N", 0.3333, 0.6667, 0.1845], ["N", 0.3333, 0.1667, 0.1845], ["N", 0.5, 0.5, 0.1845], ["N", 0.6667, 0.8333, 0.1845], ["N", 0.5, 0.0, 0.1845], ["N", 0.6667, 0.3333, 0.1845], ["N", 0.8333, 0.6667, 0.1845], ["N", 0.8333, 0.1667, 0.1845], ["Ga", 0.0, 0.5, 0.2274], ["Ga", 0.1667, 0.8333, 0.2274], ["Ga", 0.0, 0.0, 0.2274], ["Ga", 0.1667, 0.3333, 0.2274], ["Ga", 0.3333, 0.6667, 0.2274], ["Ga", 0.3333, 0.1667, 0.2274], ["Ga", 0.5, 0.5, 0.2274], ["Ga", 0.6667, 0.8333, 0.2274], ["Ga", 0.5, 0.0, 0.2274], ["Ga", 0.6667, 0.3333, 0.2274], ["Ga", 0.8333, 0.6667, 0.2274], ["Ga", 0.8333, 0.1667, 0.2274], ["N", 0.1667, 0.6667, 0.2414], ["N", 0.3333, 1.0, 0.2414], ["N", 0.1667, 0.1667, 0.2414], ["N", 0.3333, 0.5, 0.2414], ["N", 0.5, 0.8333, 0.2414], ["N", 0.5, 0.3333, 0.2414], ["N", 0.6667, 0.6667, 0.2414], ["N", 0.8333, 1.0, 0.2414], ["N", 0.6667, 0.1667, 0.2414], ["N", 0.8333, 0.5, 0.2414], ["N", 0.0, 0.8333, 0.2414], ["N", 1.0, 0.3333, 0.2414], ["H", 0.3333, 1.0, 0.2637], ["H", 0.1667, 0.1667, 0.2637], ["H", 0.3333, 0.5, 0.2637], ["H", 0.5, 0.8333, 0.2637], ["H", 0.6667, 0.6667, 0.2637], ["H", 0.6667, 0.1667, 0.2637], ["H", 0.8333, 0.5, 0.2637], ["H", 0.0, 0.8333, 0.2637], ["H", 1.0, 0.3333, 0.2637], ["O", 0.9085, 0.5357, 0.7085], ["Ti", 0.0379, 0.6568, 0.685], ["O", 0.8646, 0.4232, 0.8526], ["O", 0.0879, 0.9287, 0.8168], ["O", 0.1671, 0.5781, 0.7568], ["O", 0.6776, 0.7009, 0.8816], ["O", 0.4513, 0.114, 0.8741], ["O", 0.123, 0.298, 0.6527], ["O", 0.4493, 0.729, 0.7814], ["O", 0.8375, 0.2779, 0.7], ["O", 0.8726, 0.2245, 0.8079], ["O", 0.1565, 0.841, 0.9138], ["O", 0.9068, 0.702, 0.7626], ["Ti", 0.0918, 0.1723, 0.9262], ["O", 0.7204, 0.1125, 0.8609], ["Ti", 0.3495, 0.2004, 0.8847], ["O", 0.6204, 0.9876, 0.7884], ["O", 0.3927, 0.3632, 0.7032], ["Ti", 0.2363, 0.5255, 0.7265], ["O", 0.729, 0.7244, 0.8023], ["O", 0.9285, 0.0798, 0.9099], ["Ti", 0.5278, 0.3536, 0.9424], ["O", 0.9362, 0.8491, 0.9053], ["O", 0.6785, 0.8641, 0.9611], ["Ti", 0.2295, 0.2666, 0.6828], ["Ti", 0.2258, 0.0356, 0.7944], ["Ti", 0.1648, 0.9785, 0.6765], ["O", 0.167, 0.9632, 0.7565], ["O", 0.8444, 0.6613, 0.6535], ["O", 0.3851, 0.2049, 0.9602], ["O", 0.4943, 0.5244, 0.6556], ["Ti", 0.7759, 0.4868, 0.8763], ["Ti", 0.7147, 0.5839, 0.7749], ["O", 0.1285, 0.3704, 0.7032], ["Sr", 0.0213, 0.6748, 0.8098], ["O", 0.6781, 0.3387, 0.9619], ["O", 0.8828, 0.9324, 0.7489], ["Ti", 0.8299, 0.7955, 0.6724], ["O", 0.6269, 0.47, 0.8491], ["Ti", 0.7464, 0.3767, 0.7251], ["O", 0.4571, 0.8757, 0.8486], ["Ti", 0.5758, 0.3649, 0.8155], ["O", 0.1576, 0.1688, 0.7853], ["Ti", 0.4321, 0.8653, 0.8076], ["O", 0.826, 0.9048, 0.8509], ["O", 0.7577, 0.4831, 0.798], ["Ti", 0.5515, 0.0282, 0.8814], ["Ti", 0.0273, 0.7623, 0.884], ["O", 0.9263, 0.5993, 0.9003], ["Ti", 0.3819, 0.858, 0.6817], ["O", 0.6525, 0.916, 0.9035], ["Ti", 0.0278, 0.8559, 0.9423], ["O", 0.009, 0.4959, 0.656], ["O", 0.534, 0.4968, 0.9608], ["Ti", 0.8721, 0.2634, 0.8478], ["O", 0.4019, 0.865, 0.9031], ["O", 0.1956, 0.6784, 0.7009], ["O", 0.1954, 0.6265, 0.9101], ["O", 0.0065, 0.8205, 0.7001], ["Sr", 0.9139, 0.0123, 0.8027], ["O", 0.1793, 0.3552, 0.9043], ["O", 0.2779, 0.648, 0.96], ["O", 0.2932, 0.4415, 0.7571], ["Ti", 0.2798, 0.5823, 0.7881], ["Ti", 0.7851, 0.2999, 0.9334], ["O", 0.2511, 0.6914, 0.8129], ["Ti", 0.2216, 0.3843, 0.8645], ["O", 0.7363, 0.2725, 0.7568], ["O", 0.4495, 0.3479, 0.9063], ["O", 0.5136, 0.024, 0.6544], ["O", 0.8883, 0.7164, 0.9609], ["O", 0.9405, 0.3507, 0.9106], ["Ti", 0.7981, 0.8935, 0.8907], ["O", 0.3044, 0.2803, 0.8547], ["O", 0.6982, 0.6998, 0.7036], ["Ti", 0.5208, 0.5549, 0.6938], ["O", 0.7846, 0.1518, 0.9594], ["Ti", 0.2831, 0.7924, 0.9374], ["O", 0.2797, 0.1579, 0.6552], ["O", 0.8829, 0.6839, 0.8518], ["O", 0.7134, 0.8294, 0.6523], ["O", 0.5207, 0.9167, 0.7054], ["Ti", 0.6641, 0.1819, 0.6735], ["Sr", 0.6229, 0.8436, 0.7416], ["O", 0.3114, 0.5756, 0.8641], ["O", 0.1525, 0.1116, 0.7038], ["O", 0.1263, 0.3173, 0.9573], ["Ti", 0.9891, 0.8607, 0.7413], ["O", 0.0429, 0.0183, 0.959], ["Ti", 0.2989, 0.7276, 0.873], ["O", 0.1763, 0.839, 0.9639], ["Ti", 0.9799, 0.3317, 0.6743], ["O", 0.3052, 0.9764, 0.6961], ["O", 0.6398, 0.1315, 0.9161], ["O", 0.393, 0.2228, 0.7994], ["Ti", 0.7347, 0.7077, 0.8442], ["O", 0.9748, 0.4583, 0.9588], ["O", 0.4198, 0.6236, 0.7124], ["O", 0.3684, 0.7321, 0.6539], ["Ti", 0.6423, 0.9798, 0.941], ["O", 0.6962, 0.3781, 0.9077], ["O", 0.1524, 0.8212, 0.6541], ["Ti", 0.1037, 0.4564, 0.9315], ["O", 0.353, 0.9604, 0.7955], ["O", 0.1544, 0.7457, 0.8594], ["Sr", 0.3845, 0.1642, 0.7321], ["O", 0.5951, 0.237, 0.7051], ["O", 0.4683, 0.9384, 0.9589], ["Ti", 0.3098, 0.3415, 0.789], ["O", 0.2641, 0.4382, 0.8141], ["O", 0.6192, 0.2239, 0.8175], ["O", 0.6761, 0.3179, 0.6521], ["O", 0.0402, 0.2798, 0.8536], ["O", 0.5234, 0.4679, 0.7889], ["O", 0.1911, 0.1057, 0.9065], ["Ti", 0.7058, 0.1762, 0.7908], ["O", 0.9948, 0.9599, 0.6547], ["O", 0.8321, 0.184, 0.6523], ["O", 0.6611, 0.4714, 0.7386]]}, "definitions": "The barrier for holes is the channel's valence edge less the insulator's, and that for electrons is the insulator's conduction edge less the channel's. By our own rule, the glass's valence edge passes over one filled level for every 20 anions, which in oxides usually puts it 0.2 to 0.7 eV under the highest, and with nitrogen can put it further. Its conduction edge passes over up to as many empty levels that are spread over fewer than ten atoms.", "run_times": ["r²SCAN and HSE06 on the channel's crystal (4 atoms): 11 s on 16 vCPUs (Intel Xeon).", "melt, quench and vibrations of the glass with PET-MAD, 6 runs (104 atoms): 816 to 1,072 s each on 4 vCPUs (Intel Xeon).", "r²SCAN relaxation of the glass in the DFT code, 6 runs (104 atoms): 314 to 592 s each on 16 vCPUs (AMD EPYC, Intel Xeon).", "levels of the glass in the DFT code, once with HSE06 and twice with dielectric-dependent PBE0, 6 runs (104 atoms): 288 to 495 s each on 16 vCPUs (AMD EPYC).", "melt and quench of the insulator on the channel with PET-MAD, 10 runs (287 atoms): 1,360 to 2,589 s each on 16 vCPUs (AMD EPYC).", "r²SCAN relaxation of the stack in the DFT code, 10 runs (377 atoms): 445 to 1,117 s each on 16 vCPUs (AMD EPYC, Intel Xeon)."]}